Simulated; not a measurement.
{"material": "amorphous Al₆₀Mg₃₄Zr₆ oxide", "nominal_atomic_percent": {"Al": 25.42, "Mg": 14.41, "O": 57.63, "Zr": 2.54}, "how_its_cells_were_made": "The learned potential PET-MAD-S 1.6 cooled 6 melts of about 102 atoms (starting temperature 3200 to 3400 K) at 69 to 74 K/ps, with its pressure corrected to DFT's, to 45% of their starting temperature, and then to 300 K in a few ps. VASP, in r²SCAN+rVV10 without spin, then relaxed each glass's atoms and volume at 0 K. Springs kept the hot anions from pairing. So fast a quench leaves more disorder than a real glass has, and the composition may really crystallise or unmix.", "cell": "Number 5 of 6. One cell's values scatter about the glass's.", "atoms_in_the_cell": {"Al": 26, "Mg": 14, "O": 59, "Zr": 3}, "structure": {"method": "A learned potential's quench, last relaxed in r²SCAN+rVV10 by our DFT code.", "cubic_cell_side_angstrom": 10.572, "positions_angstrom": {"Al": [[1.9, 7.07, 5.79], [6.1, 5.0, 3.46], [9.85, 6.59, 4.12], [7.39, 8.56, 5.3], [0.39, 1.98, 10.57], [5.91, 6.24, 6.45], [0.61, 1.47, 3.08], [1.85, 8.08, 3.07], [9.18, 10.38, 2.13], [0.64, 1.85, 7.46], [3.19, 5.38, 2.37], [6.79, 3.33, 5.83], [1.81, 8.53, 0.01], [9.67, 6.63, 9.21], [7.46, 8.44, 8.32], [9.86, 3.55, 5.17], [3.19, 0.09, 2.14], [3.44, 4.78, 7.33], [10.02, 7.31, 1.22], [3.64, 2.8, 9.65], [5.99, 3.84, 1.04], [9.8, 10.31, 5.33], [4.38, 1.75, 6.83], [6.25, 0.9, 1.59], [2.06, 5.9, 9.93], [6.25, 4.05, 8.64]], "Mg": [[3.42, 7.88, 7.87], [5.82, 0.38, 4.42], [4.52, 7.81, 4.25], [8.63, 3.43, 2.03], [9.1, 3.68, 9.47], [2.76, 0.22, 9.05], [7.03, 6.4, 0.53], [0.67, 4.42, 2.05], [0.32, 8.84, 7.82], [5.66, 0.22, 9.02], [3.62, 2.73, 2.33], [0.61, 5.16, 7.17], [2.21, 3.48, 5.1], [7.23, 8.57, 2.64]], "O": [[8.08, 10.13, 5.69], [2.22, 5.15, 0.92], [7.46, 0.08, 2.59], [0.88, 7.37, 4.36], [3.73, 3.28, 6.32], [2.06, 2.03, 9.91], [3.23, 6.99, 3.0], [5.82, 10.36, 0.31], [9.84, 5.28, 5.26], [8.49, 7.71, 4.24], [7.04, 2.44, 1.34], [5.72, 6.22, 4.68], [6.22, 3.46, 4.24], [2.11, 4.8, 8.58], [9.96, 0.87, 6.69], [4.75, 0.9, 2.65], [6.2, 1.81, 6.54], [5.86, 7.63, 1.6], [3.17, 9.61, 0.74], [4.41, 6.29, 7.3], [9.68, 5.14, 8.39], [1.63, 1.47, 4.58], [10.15, 3.49, 0.62], [8.85, 6.52, 0.15], [2.1, 1.46, 2.05], [7.47, 2.74, 8.69], [6.57, 4.74, 10.2], [3.14, 7.34, 10.0], [10.18, 3.02, 3.43], [4.5, 4.02, 8.68], [10.16, 2.0, 8.92], [7.27, 4.94, 2.14], [8.98, 8.72, 1.65], [6.58, 4.69, 6.98], [7.35, 10.22, 8.31], [9.17, 8.06, 8.33], [1.28, 9.59, 9.32], [0.59, 3.26, 6.38], [4.79, 4.66, 2.27], [10.17, 6.04, 2.47], [3.2, 8.3, 5.74], [4.32, 1.49, 8.59], [2.11, 0.9, 7.26], [2.28, 5.36, 5.92], [4.3, 9.39, 8.73], [2.37, 4.06, 3.22], [10.23, 0.97, 1.31], [10.09, 0.11, 3.65], [4.27, 0.47, 5.64], [6.46, 7.71, 9.54], [6.04, 9.0, 4.27], [0.62, 6.99, 10.12], [1.35, 7.23, 7.44], [2.65, 9.61, 3.46], [6.87, 7.71, 6.76], [4.54, 2.82, 0.57], [8.45, 2.8, 5.85], [0.59, 9.41, 5.94], [0.99, 8.28, 1.59]], "Zr": [[2.37, 10.38, 5.47], [8.12, 1.27, 7.41], [4.92, 8.51, 0.04]]}}, "density": {"method": "The volume that VASP's r²SCAN+rVV10 gave after the learned potential's quench.", "known_error": "It was 4% from the measured density (root mean square) in 45 oxide glasses and dense films.", "g_per_cm3": 3.18}, "thermal_conductivity": {"method": "Calculated by the harmonic theory of Allen and Feldman, in r²SCAN+rVV10 without spin, by our plane-wave PAW DFT code. That relaxed the cell's atoms again at its volume, to 0.003 eV/Å, and found its force constants by perturbation theory, at 500 eV and Γ. They were interpolated to 4×4×4 wavevectors, with the long-ranged forces of the Born charges. A mode's diffusivity sums its couplings to the others by the heat flux, and we gave that sum's delta function a Gaussian's standard deviation of 1.4 meV, which is four spacings of the lower half of the modes. The modes have Bose–Einstein statistics, and the structure is frozen at every temperature. Anharmonicity, the long free paths of sound waves, any electrons' heat and a film's interfaces are left out.", "known_error": "It usually reads low, and it failed its check on films. For about 55 bulk oxide glasses at room temperature, it gave a median 0.8 of the measured value, and 0.65 to 1.1 for eight in ten. About a quarter of those were measured as diffusivities, which we multiplied by our own heat capacities. For 19 oxide and nitride films the median was 0.8 too, but that range was 0.5 to 1.6, and it predicted the changes between one laboratory's films no better than assuming none. In–Zn and In–Ga–Zn oxides read 0.45 to 0.75, and no oxide of Hf or Zr could be checked. Other temperatures are nearly unchecked, and the cold values can be much lower still, as Si₃N₄'s was at 100 K.", "at_300_k_w_per_m_k": 1.36, "along_x_y_and_z_at_300_k_w_per_m_k": [1.42, 1.26, 1.39], "by_temperature_w_per_m_k": {"100 K": 0.558, "150 K": 0.863, "200 K": 1.08, "250 K": 1.24, "300 K": 1.36, "400 K": 1.5, "500 K": 1.58, "600 K": 1.63}}, "dielectric_response": {"method": "Perturbation theory in r²SCAN+rVV10 by our DFT code, on a shifted 2×2×2 mesh, with the ions' part from the harmonic modes at Γ. One soft mode can dominate that part in a cell.", "known_error": "These weren't themselves checked against measurements. In 356 oxide cells both constants were a median 2% above those of a method in VASP, whose static constant erred by about 25% against measured oxides. That one was 1.6 to 1.8 times too high for five of nine films with much La or Zr, and only 0.4 to 0.6 of the four highest measured constants, those of Nb₂O₅, SrTa₂O₆, LaLuO₃ and a bismuth borate.", "electronic_dielectric_constant": 2.89, "static_dielectric_constant": 8.91, "mean_born_charges_e": {"Al": 2.67, "Mg": 2.0, "O": -1.88, "Zr": 4.52}}, "run_times": ["r²SCAN+rVV10 relaxation, perturbation theory with a field and Allen–Feldman sums in our DFT code (102 atoms): 397 s on 16 vCPUs (AMD EPYC)."]}